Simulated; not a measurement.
{"formula": "YTiO3", "space_group": "Pnma", "property": "the thermal expansion, the Grüneisen parameter, and the volume and bulk modulus when warm", "method": {"name": "quasi-harmonic phonons, starting from the crystal as relaxed in r²SCAN+U (U = 1.4 eV on Ti)", "program": "The DFT code; the learned potential PET-OMat", "settings": {"functional": "r2SCAN+U", "axes": false}, "run_in": "r²SCAN+U", "by_quantity": ["bulk modulus: r²SCAN+U, Reuss's bound at 300 K", "Grüneisen parameter: r²SCAN+U, quasi-harmonic to first order, at 300 K", "heat capacity: r²SCAN+U, quasi-harmonic to first order, at constant pressure, with the electrons' part, if any, at 300 K", "linear thermal expansion: r²SCAN+U, quasi-harmonic to first order, at 300 K; a mean over directions", "mean linear thermal expansion: r²SCAN+U, quasi-harmonic to first order; a mean over directions"], "in_general": "Phonons at a few wavevectors are calculated with the crystal pulled and pushed, after relaxing it in the chosen functional. Grüneisen's relation gives the expansion, at the volume of 0 K. Further anharmonicity and magnetic disorder are left out. For 50 simple crystals at 300 K, PBEsol and r²SCAN were typically 5–10% off measurement, and one time in ten a quarter off (Adachi, 2009; Corruccini and Gniewek, 1961; others). The DFT code gives the forces and stresses. Our own scripts take the compliance and the phonons by finite differences, and sum over the modes. Learned potentials, on structures that they relaxed, usually guide the choice of wavevectors and swelling.", "caveats": ["Learned potentials only chose its wavevectors and screened its stability.", "Here the full approximation takes each frequency as a straight line in the strain. In our test on seven cubic crystals, a fifth to a third of its rise over the first-order value came from that simplification.", "This first-order formula was chosen here over the full quasi-harmonic one because it matched measured expansions better, and this crystal may have been among those compared."]}, "structure": {"cell": {"a": 5.725, "b": 7.613, "c": 5.332}, "sites": [["Y", "4c", 0.0749, 0.25, 0.4768], ["Ti", "4a", 0, 0, 0], ["O", "4c", 0.4553, 0.25, 0.625], ["O", "8d", 0.1894, 0.5585, 0.6903]], "relaxed_in": "r²SCAN+U (U = 1.4 eV on Ti)", "starting_structure": "a measured one from the Crystallography Open Database"}, "values": {"mean_linear_thermal_expansion_at_300_K_by_r²SCAN+U_in_10⁻⁶/K": 10.1, "mean_linear_thermal_expansion_from_300_to_1000_K_by_r²SCAN+U_in_10⁻⁶/K": 11.5, "mean_Grüneisen_parameter_at_300_K_by_r²SCAN+U": 1.93, "thermal_pressure_coefficient_at_300_K_by_r²SCAN+U_in_MPa/K": 5.42, "Reuss_bulk_modulus_at_300_K_by_r²SCAN+U_in_GPa": "175.3 (and 185.6 at 0 K without vibrations)", "heat_capacity_at_constant_pressure_at_300_K_by_r²SCAN+U_in_J/(K·mol_of_atoms)": 20.2, "volume_at_300_K_with_vibrations_by_r²SCAN+U_in_Å³_per_atom": "11.77 (and 11.62 without them)", "mean_linear_thermal_expansion_at_300_K_in_the_full_quasi-harmonic_approximation_by_r²SCAN+U_in_10⁻⁶/K": 10.7, "share_of_the_positive_part_of_the_expansion_at_300_K_that_modes_with_a_negative_Grüneisen_parameter_cancel_by_r²SCAN+U_in_%": 0}, "notes_on_the_results": {"notes": ["Thermal expansion, quasi-harmonic to first order, in the DFT code with r²SCAN+U. The phonons are frozen waves at one special wavevector, in a supercell of 40 atoms, with the crystal pulled and pushed by up to 0.8%. The wavevectors were chosen by the learned potential PET-OMat, which gives 8.1 × 10⁻⁶/K for the mean coefficient, on a structure that the potential relaxed and DFT didn't. In our tests such a set typically missed a denser one's mean coefficient by 1%, and one time in ten by 4%.", "At 300 K the mean linear coefficient is 10.1 × 10⁻⁶/K. The mean coefficient is 4.5 at 100 K, 8.3 at 200 K, 10.9 at 400 K, 11.3 at 500 K, 11.7 at 700 K, 11.9 at 1000 K and 12.0 at 1300 K, and averages 11.5 from 300 to 1000 K. The modes and the stiffness are kept as at 0 K, so a real crystal's coefficient usually rises further when hot.", "At 300 K the coefficient is the mean Grüneisen parameter, 1.93, times the heat capacity, 2.81 J/(K cm³), over three times the bulk modulus, 179.5 GPa by Reuss's bound, all at the volume that zero-point motion gives at 0 K. The first two multiply to the thermal pressure coefficient, by which the pressure rises at fixed volume: 5.42 MPa/K. The full quasi-harmonic approximation, which lets the crystal soften as it swells, gives 10.7 × 10⁻⁶/K, and in insulators tends to overshoot. Here the full approximation takes each frequency as a straight line in the strain. In our test on seven cubic crystals, a fifth to a third of its rise over the first-order value came from that simplification.", "The lowest third of the modes, at 168 cm⁻¹ on average and with 51% of their kinetic energy on Y, have a Grüneisen parameter of 2.40, and add 5.0 × 10⁻⁶/K to the mean coefficient. For the middle third (325 cm⁻¹, 55% on O) those are 1.72 and 3.1, and for the highest (511 cm⁻¹, 93% on O) 1.48 and 2.0. In our test, a finer set of wavevectors typically moved such a parameter by under 0.1, but by up to 0.4, and a frequency by up to 6%. No mode at these wavevectors has a negative Grüneisen parameter.", "Zero-point motion changes the static crystal's volume by +0.77%, and warming to 300 K by a further +0.53%, which makes 11.77 Å³ per atom. That takes the bulk modulus from the static crystal's 185.6 GPa to 175.3. The heat capacity at 300 K is 19.8 J/(K·mol of atoms) at constant volume, and 20.2 at constant pressure.", "The calculated modes' frequencies follow, in cm⁻¹ at the volume of 0 K, with each one's Grüneisen parameter under an even pressure in brackets. At q = (1/2, 1/2, 0): 4 × 93 (3.83), 4 × 120 (2.41), 4 × 164 (1.55), 4 × 208 (2.31), 4 × 254 (1.82), 4 × 271 (1.87), 4 × 291 (1.83), 4 × 329 (1.29), 4 × 350 (2.38), 4 × 382 (1.20), 4 × 405 (1.60), 4 × 468 (1.68), 4 × 505 (1.77), 4 × 533 (0.94), 4 × 643 (1.34). Here q is in the reciprocal axes of the conventional cell.", "In DFT the crystal is stable at the wavevectors that were calculated, near the volume that zero-point motion gives it, and hasn't been tested elsewhere. It is stable throughout the zone in the learned potential PET-OMat, on a structure that the potential relaxed and DFT didn't. Left out are defects, melting and other changes of phase, and any anharmonicity beyond the modes' shift with strain. The spins keep their order at 0 K, so what its loss does to the volume, which makes Invar and other magnets shrink, is left out too."], "on_the_method": {"caveats": ["The wavevectors were chosen by the learned potential PET-OMat, which gives 8.1 × 10⁻⁶/K for the mean coefficient, on a structure that the potential relaxed and DFT didn't. In our tests such a set typically missed a denser one's mean coefficient by 1%, and one time in ten by 4%.", "For the middle third (325 cm⁻¹, 55% on O) those are 1.72 and 3.1, and for the highest (511 cm⁻¹, 93% on O) 1.48 and 2.0. In our test, a finer set of wavevectors typically moved such a parameter by under 0.1, but by up to 0.4, and a frequency by up to 6%."]}}, "run_times": {"this_calculation": ["The learned potential PET-OMat, relaxation, and quasi-harmonic phonons in supercells (20-atom unit cell): 98 s on 4 vCPUs (AMD EPYC).", "r²SCAN+U single point, 24 runs (20 atoms, 96 k-points, spin-polarised): 36 to 58 s each on 4 vCPUs (AMD EPYC), summing to 21 min.", "r²SCAN+U single point, 16 runs (40 atoms, 54 k-points, spin-polarised): 99 s to 5.2 min each on 16 vCPUs, summing to 54 min.", "Together these used 16 vCPU-hours."]}}